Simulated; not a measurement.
{"formula": "BaPo", "space_group": "Fm-3m", "property": "Raman spectrum", "method": {"name": "harmonic modes at Γ, from force constants by displacements in r²SCAN+rVV10, and Born charges by perturbation theory in r²SCAN", "program": "The DFT code, with our own scripts for the modes and their symmetries", "known_error": "In our tests on 40 insulators, half of 110 measured Raman lines were met within 1.4%, and nine in ten within 7%."}, "notes": ["The vibrations are calculated without spin–orbit coupling, which can shift them with such heavy atoms.", "The remaining notes are on the crystal's structure and ground state.", "Nearly all the compounds of Po from which the hull is built are copies of like elements' compounds, so a missing competing phase is likelier than usual.", "Without spin–orbit coupling, the gap in r²SCAN+rVV10 of a compound of Pb, Bi or Po can be far wider than the real one, as it is in PbTe and Bi₂Te₃.", "With spin–orbit coupling a gap in r²SCAN+rVV10 is usually too narrow, so it needn't be nearer the real one than the gap without."], "values": {"lines_allowed_by_symmetry": 0, "strongest_line_cm-1": null, "strongest_line_percent_of_area": null, "strongest_line_efficiency_1e-9_per_cm_per_sr": 0, "total_efficiency_1e-9_per_cm_per_sr": 0, "lines": [], "optical_modes_by_where_symmetry_allows_them": {"infrared": "T1u"}, "mean_electronic_permittivity": 6.1}, "structure": {"cell": {"a": 7.148}, "sites": [["Ba", "4a", 0, 0, 0], ["Po", "4b", 0.5, 0.5, 0.5]], "relaxed_in": "r²SCAN+rVV10", "starting_structure": "a calculated one from the Materials Cloud three-dimensional crystals database, as copied in the data set Massive Atomic Diversity"}, "ground_state": {"method": "r²SCAN+rVV10", "program": "dft", "energy_above_hull_meV_per_atom": 0, "magnetic_order": "none"}, "notes_on_the_results": {"notes": ["There is no first-order Raman line. Weaker scattering by pairs of phonons isn't calculated.", "A separate calculation of its harmonic spectrum, by frozen waves, found no imaginary mode at its own wavevectors."]}, "run_times": {"this_property": ["r²SCAN+rVV10 finite-difference Γ-point phonons with their ground state (2 atoms, 6×6×6 k-mesh): 27 s on 4 vCPUs (Intel Xeon Platinum 8375C).", "r²SCAN DFPT permittivity and Born charges with their ground state (2 atoms, 6×6×6 k-mesh, 6×6×6 k-mesh for the field's response in a reduced basis, 10×10×10 k-mesh for the sum of the electric susceptibility): 25 s on 4 vCPUs (AMD EPYC 9R45).", "Together these used 3.5 vCPU-minutes."]}}